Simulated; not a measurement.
{"formula": "NdTmS3", "space_group": "P2_1/m", "property": "band gap", "method": {"name": "HSE06, without phonons or spin–orbit coupling", "program": "our DFT code", "known_error": "In our tests on six semiconductors with 4f electrons in the core, HSE06's gap was narrower than the measured one, mostly an edge of absorption, by 0.35 eV on average and by up to 0.6."}, "notes": ["Real 4f levels can lie within the gap, and absorb light below it.", "The remaining notes are on the crystal's structure and ground state.", "A real form can lie above another if it is made at high pressure or temperature. DFT can also misrank two forms, as r²SCAN puts rutile above anatase, and hcp Co above bcc.", "Nd and Tm are calculated as trivalent, with their 4f electrons held in the core, so those moments and levels are left out. Their PAW files are pslibrary's, regenerated with an added f projector that was set by agreement with VASP.", "Tm's empty 4f level may really lie below the conduction band, and narrow the gap."], "values": {"band_gap_eV": 1.39, "gap_type": "direct", "valence_top_at": "Γ", "conduction_bottom_at": "Γ", "least_direct_gap_eV": 1.39}, "structure": {"cell": {"a": 10.987, "b": 3.937, "c": 21.419, "beta": 101.37}, "sites": [["Nd", "2e", 0.0888, 0.25, 0.3631], ["Nd", "2e", 0.2015, 0.25, 0.0372], ["Nd", "2e", 0.307, 0.25, 0.2332], ["Nd", "2e", 0.6953, 0.25, 0.2663], ["Tm", "2e", 0.031, 0.25, 0.8514], ["Tm", "2e", 0.1805, 0.25, 0.5456], ["Tm", "2e", 0.4466, 0.25, 0.9165], ["Tm", "2e", 0.5226, 0.25, 0.5876], ["S", "2e", 0.0363, 0.25, 0.2289], ["S", "2e", 0.1267, 0.25, 0.663], ["S", "2e", 0.2549, 0.25, 0.8235], ["S", "2e", 0.364, 0.25, 0.4645], ["S", "2e", 0.4533, 0.25, 0.1344], ["S", "2e", 0.4955, 0.25, 0.7198], ["S", "2e", 0.6434, 0.25, 0.0139], ["S", "2e", 0.6575, 0.25, 0.4013], ["S", "2e", 0.7486, 0.25, 0.6731], ["S", "2e", 0.7964, 0.25, 0.865], ["S", "2e", 0.9152, 0.25, 0.537], ["S", "2e", 0.9417, 0.25, 0.0554]], "relaxed_in": "r²SCAN", "starting_structure": "a calculated one from the Materials Project"}, "ground_state": {"method": "r²SCAN", "program": "our DFT code", "energy_above_hull_meV_per_atom": 8, "band_gap_eV": 0.94, "magnetic_order_without_4f_moments": "none"}, "notes_on_the_results": {"notes": ["The remaining notes are on the crystal's structure and ground state.", "The crystal lies 8 meV per atom above another structure of this formula, one built by analogy with a form of NdLuS₃, in space group Cmcm."]}, "run_times": {"this_property": ["Our DFT code, HSE06 single point with band energies (40 atoms, 10 k-points, bands at 3 k-points): 11 min on 32 vCPUs (AMD EPYC)."]}}